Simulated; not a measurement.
{"formula": "CdBr2", "space_group": "P6_3mc", "property": "orbital make-up of the electronic states", "method": {"name": "r²SCAN+rVV10, with Löwdin's projections of the states", "program": "our DFT code", "known_error": "In our tests on 61 crystals, our DFT code and VASP agreed within 0.05 eV on a centre and 1 point on a share nine times in ten, but another choice of orbitals often changes a share by 10 to 60% of itself, and typically moves a centre by 0.1 eV, or by 0.3 for an early metal's d and 0.7 for a metal's p."}, "notes": ["Our DFT code projects the states on free atoms' orbitals, made orthogonal by Löwdin's method, and our own script averages over energy, so counts and shares are approximate.", "A shell's centre is the mean energy of the middle 80% of its filled states, over all its element's atoms, and its marks are the means around their 10% and 90% points. Its count includes its share of the bonds, so a formally empty shell has one too.", "In our tests against measurement (in arXiv:1505.05245 and arXiv:2007.11150), r²SCAN put the d states of Zn and Cd 1.6 to 3.2 eV too high.", "Energies are from the valence-band top, and states are counted down to −17 eV. A shell may have gaps between its marks, so its centre is a mean and needn't be a level. Weight in a distant band can pull a mark far out, and the centre too.", "The shares of the highest filled and the lowest empty state are means over any states that are degenerate with them. Those within 0.3 eV can differ, since a flatter band nearby can outweigh that state.", "These states are calculated without spin–orbit coupling, which would split Br 4p.", "The remaining notes are on the crystal's structure and ground state.", "The gap of a halide in r²SCAN+rVV10 is typically 25 to 35% too narrow, by our tests."], "caution": "Some of these results are doubtful; see the notes after them.", "structure": {"cell": {"a": 3.98, "c": 12.567}, "sites": [["Cd", "2b", "1/3", "2/3", 0], ["Br", "2a", 0, 0, 0.1246], ["Br", "2b", "1/3", "2/3", 0.3753]], "relaxed_in": "r²SCAN+rVV10", "starting_structure": "a calculated one from the Materials Project"}, "values": {"filled_shells": {"Cd 4d": {"electrons_per_atom": 10.0, "centre_eV": -6.94, "lower_mark_eV": -7.1, "upper_mark_eV": -6.8}, "Br 4p": {"electrons_per_atom": 5.6, "centre_eV": -1.37, "lower_mark_eV": -3.2, "upper_mark_eV": -0.2}}, "shares_within_0.3_eV_of_the_valence_band_top_percent": {"Br 4p": 96, "Cd 4d": 4, "the rest": 1}, "shares_within_0.3_eV_of_the_conduction_band_bottom_percent": {"Br 4p": 23, "the rest": 77}, "shares_of_the_highest_filled_state_percent": {"Br 4p": 95, "Cd 4d": 4}, "shares_of_the_lowest_empty_state_percent": {"Br 4p": 20, "the rest": 80}}, "ground_state": {"method": "r²SCAN+rVV10", "program": "our DFT code", "energy_above_hull_meV_per_atom": 0, "magnetic_order": "none"}, "notes_on_the_results": {"notes": ["The rest of the states lies in shells that aren't named, such as most elements' outer s, or in no orbital, as between the atoms. At the conduction-band bottom it is so large that the named shells are a poor description. Most metals' empty p shells aren't projected on, so their neighbours' counts and shares take in part of that weight."]}, "run_times": {"this_property": ["Our DFT code, r²SCAN+rVV10 single point with density of states (6 atoms, 147 k-points, 1,280-point k-mesh for the density of states): 9 s on 16 vCPUs (AMD EPYC)."]}}